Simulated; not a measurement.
{"formula": "CaNi4In6", "space_group": "I-42m", "property": "relaxed structure and formation energy", "method": {"name": "r²SCAN", "program": "dft", "known_error": "On alloys and other crystals with few anions or none in our tests, it missed measured formation enthalpies by 0.05 eV per atom and volumes by 1.5% on average. Its competing phases and elements may have used any of our builds. Put on one zero, their energies agreed within 0.13 meV per atom in nine of ten, but about one magnetic run in fifty ended in another state."}, "notes": ["A learned potential took the relaxation's first steps, and DFT finished it. No distortion of lower symmetry was looked for, except any that an order of spins or orbitals brings, so the crystal may be unstable against one.", "The hull is built from a list of measured and predicted phases of these elements, in the same method. Most of those were relaxed by a learned potential and then loosely by DFT, which in a few left the potential's cell as it was.", "In our tests the cohesive energies of 22 transition metals missed by 0.4 eV per atom on average, and a compound carries its elements' errors in proportion.", "The states at the Fermi level are averaged over about 0.1 eV.", "A label such as In1 counts that element's sites, in the structure's order.", "The formation energy is relative to fcc Ca, ferromagnetic fcc Ni and tetragonal In.", "Our list of phases has no other structure of this formula, so none was compared."], "structure": {"cell": {"a": 6.654, "c": 9.547}, "sites": [["Ca", "2a", 0, 0, 0], ["Ni", "8i", 0.1591, 0.1591, 0.4291], ["In", "4c", 0, 0.5, 0], ["In", "8i", 0.1817, 0.1817, 0.7116]], "relaxed_in": "r²SCAN", "before_relaxation": {"source": "a calculated one from the Alexandria database", "space_group": "I-42m", "cell": {"a": 6.726, "c": 9.68}, "sites": [["Ca", "2a", 0, 0, 0], ["Ni", "8i", 0.1592, 0.1592, 0.4297], ["In", "4c", 0, 0.5, 0], ["In", "8i", 0.1819, 0.1819, 0.7125]]}}, "values": {"formation_energy_eV_per_atom": -0.303, "energy_above_hull_meV_per_atom": 20, "cohesive_energy_eV_per_atom": 3.49, "band_gap_eV": 0.0, "states_at_fermi_level_per_eV_per_atom": 0.5, "unenhanced_sommerfeld_coefficient_mJ_per_K2_per_mol_of_atoms": 1.17, "density_g_per_cm3": 7.57, "volume_Å3_per_atom": 19.21, "magnetic_order": "none", "dimensions_of_bonding": 3, "is_polar": false, "nearest_neighbours_Å": {"Ni–Ni": 2.51, "Ni–In": 2.56, "Ca–In": 3.24}, "neighbours": {"Ca": "12 In (4 at 3.24, 4 at 3.33 and 4 at 3.61 Å) and 4 Ni at 3.28 Å", "Ni": "2 Ni at 2.51 Å, 6 In at 2.56 to 2.70 Å and 1 Ca at 3.28 Å [1 more Ni at 2.99 Å]", "In1": "4 Ni at 2.59 Å, 4 In at 3.17 Å and 2 Ca at 3.33 Å", "In2": "4 Ni (1 at 2.56, 2 at 2.64 and 1 at 2.70 Å), 7 In (2 at 3.17, 1 at 3.42 and 4 at 3.53 Å) and 2 Ca at 3.24 and 3.61 Å"}, "lowest_mixture_of_other_formulas": [{"formula": "NiIn", "space_group": "P6/mmm", "share_of_atoms": 0.727, "formation_energy_eV_per_atom": -0.222, "structure_is_from": "the Materials Project"}, {"formula": "CaIn2", "space_group": "P6_3/mmc", "share_of_atoms": 0.273, "formation_energy_eV_per_atom": -0.594, "structure_is_from": "the Materials Project"}], "energy_above_that_mixture_meV_per_atom": 20}, "notes_on_the_results": {"notes": ["The relaxed crystal is itself among the listed phases, one from Alexandria.", "No lower state came from starting with parallel or opposed spins."]}, "run_times": {"relaxation_and_ground_state": ["The learned potential PET-OMat, first guess at the structure, which DFT may not use (11 atoms): 8 s on 4 vCPUs (AMD EPYC).", "r²SCAN single point, 7 runs (11 atoms): from 13 s (144 k-points, light settings) to 34 s (144 k-points, spin-polarised, light settings) on 4 vCPUs (AMD EPYC), summing to 2.8 min.", "r²SCAN single point, 4 runs (spin-polarised, light settings): from 13 s to 21 s (both of those: 22 atoms, 72 k-points) on 16 vCPUs (AMD EPYC), summing to 63 s.", "r²SCAN relaxation (11 atoms, 200 k-points, 5 steps): 10 s on 16 vCPUs (AMD EPYC).", "r²SCAN single point with band energies (11 atoms, 200 k-points, bands at 106 k-points): 13 s on 16 vCPUs (AMD EPYC).", "Together these used 35 vCPU-minutes."]}}